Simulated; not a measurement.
{"formula": "Nb4Mn3Ru", "space_group": "Pmmm", "property": "plasma frequency and Fermi velocity", "method": {"name": "r²SCAN", "program": "The DFT code and BoltzTraP2 26.3.1", "known_error": "In our tests on 28 metals, its plasma frequencies missed the measured ones by 13% in the median and were mostly too high, most of all in the magnets Fe and FeSn, at 1.7 and 2.6 times the measured."}, "notes": ["BoltzTraP2 interpolated the bands from 306 irreducible k-points. The sums over the Fermi surface are at 300 K, without spin–orbit coupling. The plasma frequency is Drude's, unscreened. All electrons are taken to have one mean free path λ, which isn't calculated. Correlations that make electrons heavier are left out."], "structure": {"cell": {"a": 3.079, "b": 4.374, "c": 8.685}, "sites": [["Nb", "1a", 0, 0, 0], ["Nb", "1c", 0, 0, 0.5], ["Nb", "2r", 0, 0.5, 0.2402], ["Mn", "1f", 0.5, 0.5, 0], ["Mn", "2s", 0.5, 0, 0.2502], ["Ru", "1h", 0.5, 0.5, 0.5]], "relaxed_in": "r²SCAN", "starting_structure": "a calculated one from the Alexandria database"}, "values": {"plasma_frequency_eV": 4.73, "rms_fermi_velocity_1e5_m_per_s": 5.97, "resistivity_times_mean_free_path_1e-16_ohm_m2": 13.4, "lowest_plasma_frequency_eV": 4.09, "highest_plasma_frequency_eV": 5.04, "resistivity_times_mean_free_path_along_best_axis_1e-16_ohm_m2": 11.8, "resistivity_times_mean_free_path_along_worst_axis_1e-16_ohm_m2": 17.9}, "ground_state": {"method": "r²SCAN", "program": "dft", "energy_above_hull_meV_per_atom": 84, "magnetic_order": "none"}, "notes_on_the_results": {"notes": ["The plasma frequency is 5.04 eV along b, 5.01 along a and 4.09 along c, with a root mean square of 4.73. On their own k-mesh, these sums have 0.35 states per eV and atom at the Fermi level.", "The resistivity times λ is 11.8 × 10⁻¹⁶ Ω m² along b, 12.1 along a and 17.9 along c, with a harmonic mean of 13.4."]}, "run_times": {"this_property": ["r²SCAN single point with band energies (8 atoms, 378 k-points, bands at 120 k-points): 26 s on 4 vCPUs (AMD EPYC).", "r²SCAN single point with band energies, 2 runs (8 atoms, 378 k-points): 11 s (bands at 306 k-points) and 11 s (bands at 320 k-points) on 16 vCPUs (AMD EPYC).", "BoltzTraP2, band interpolation and Boltzmann transport, 2 runs (8 atoms, 12 bands): 8 s (120 irreducible k-points) and 8 s (306 irreducible k-points) on 4 vCPUs (Intel Xeon).", "Together these used 8.7 vCPU-minutes."]}}